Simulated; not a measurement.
{"formula": "Cr2WO6", "space_group": "P4_2/mnm", "property": "magnetic ordering temperature, exchange couplings and magnons", "method": {"name": "r²SCAN+U (U = 1 eV on Cr and 3 eV on W) fit to collinear orders' energies, with a classical Monte Carlo", "program": "The DFT code and UppASD 6.0.2", "known_error": "On oxides and fluorides with a U it was mostly too low, and came within a quarter of the measured ordering temperature for 7 of 9 in our first test but only 1 of 11 in a second, where it gave 0.1 to 2 times the measured one, and it was far too high for a ferromagnetic iodide."}, "notes": ["The couplings are from the energies of collinear orders, with the relaxed crystal held. 18 runs were made, in cells of up to 36 atoms. The k-meshes have 24 to 75 points.", "The magnons are from linear spin-wave theory without anisotropy.", "The Curie–Weiss temperature is much rougher than an ordering temperature, and can have the wrong sign where couplings compete.", "A coupling's neighbours are the number of such pairs that an atom of its first site has, on average.", "With the same couplings, quantum spins S would have mean-field and Curie–Weiss temperatures (S + 1)/S times as large as these classical ones.", "With a U the couplings and magnons may still be too strong. Classical spins order too low, which can hide that in the temperature.", "The values leave out spin–orbit coupling.", "The remaining notes are on the crystal's structure and ground state.", "In our tests on oxides, the gap in r²SCAN with a U missed measured ones by 0.5 eV on average, and was about as often too wide as too narrow.", "r²SCAN+U can choose the wrong magnetic order, or give one to a crystal that really has none."], "structure": {"cell": {"a": 4.587, "c": 8.892}, "sites": [["Cr", "4e", 0, 0, 0.3351], ["W", "2a", 0, 0, 0], ["O", "4f", 0.2989, 0.2989, 0], ["O", "8j", 0.3048, 0.3048, 0.3396]], "relaxed_in": "r²SCAN+U (U = 1 eV on Cr and 3 eV on W)", "starting_structure": "a measured one from the Crystallography Open Database"}, "values": {"neel_temperature_K": 46, "mean_field_temperature_K": 65, "curie_weiss_temperature_K": -27, "model_keeps_the_order": true, "magnon_bandwidth_meV": 17, "fastest_magnon_speed_km_per_s": 4.0, "slowest_magnon_speed_km_per_s": 2.7, "mean_spins_with_what_they_induce_μB": {"Cr": 3.0}, "chief_couplings": [{"pair": "Cr–Cr", "distance_Å": 2.93, "neighbours": 1, "spins": "opposed", "J_meV": -6.06}, {"pair": "Cr–Cr", "distance_Å": 3.58, "neighbours": 4, "spins": "parallel", "J_meV": 1.82}, {"pair": "Cr–Cr", "distance_Å": 4.59, "neighbours": 4, "spins": "parallel", "J_meV": -0.16}, {"pair": "Cr–Cr", "distance_Å": 5.44, "neighbours": 4, "spins": "opposed", "J_meV": -0.7}, {"pair": "Cr–Cr", "distance_Å": 5.5, "neighbours": 4, "spins": "opposed", "J_meV": -0.31}, {"pair": "Cr–Cr", "distance_Å": 5.5, "neighbours": 4, "spins": "opposed", "J_meV": -0.11}, {"pair": "Cr–Cr", "distance_Å": 5.96, "neighbours": 1, "spins": "opposed", "J_meV": -0.26}, {"pair": "Cr–Cr", "distance_Å": 6.49, "neighbours": 2, "spins": "parallel", "J_meV": -0.82}, {"pair": "Cr–Cr", "distance_Å": 7.12, "neighbours": 2, "spins": "opposed", "J_meV": -0.54}]}, "measured": ["The measured magnetic order is antiferromagnetic, with ferromagnetic Cr bilayers stacked antiparallel along c, at 4 K, by neutron diffraction, on a powder (Zhu et al., arXiv:1409.1243, 2014).", "The measured Néel temperature is 44.9 K, from the specific heat, on a polycrystal (Gaultois et al., Journal of Applied Physics, 2015).", "The measured Weiss temperature is −191 K, from the magnetic susceptibility, on a powder (Gaultois et al., Journal of Applied Physics, 2015).", "A real order can be non-collinear, or repeat over a longer distance than any of the few arrangements that are calculated.", "A measured Weiss temperature is the intercept of a fit, and depends on the range that is fitted and on the crystal field as well as on the exchange.", "Measured: Curie-Weiss temperature -191 K (from the magnetic susceptibility, on a powder).", "Measured: Curie-Weiss temperature -196 K."], "ground_state": {"method": "r²SCAN+U", "program": "dft", "energy_above_hull_meV_per_atom": 0, "magnetic_order": "antiferromagnetic"}, "notes_on_the_results": {"notes": ["They are fitted to E = −Σ J e·e over pairs of unit vectors, so a positive J favours parallel spins. There are 9 couplings, out to 7.1 Å, which take in those of longer bonds. The fit has no separate term for one bond within that reach. The fit misses the energies by 0.03 meV per spin, where those energies span 17 meV per spin.", "All of one atom's couplings add up to: Cr +16.9 meV. In such a sum each counts as positive where it favours this order. In the model, parallel spins lie 12 meV per spin above this order, with the structure held.", "In the model this order is stable against every small turn, so no spiral, canting or other order lies lower."]}, "run_times": {"this_property": ["r²SCAN+U single point, 12 runs (spin-polarised): from 13 s (18 atoms, 75 k-points) to 36 s (36 atoms, 24 k-points) on 4 vCPUs, summing to 5.6 min.", "r²SCAN+U single point, 6 runs (36 atoms, spin-polarised): from 11 s (32 k-points) to 25 s (24 k-points) on 16 vCPUs, summing to 99 s.", "UppASD, classical Heisenberg Monte Carlo temperature scan with the model's ground state and spin waves (4 spins and 52 couplings per cell, supercells of some thousands of spins): 19 s on 16 vCPUs (AMD EPYC).", "Together these used 54 vCPU-minutes."]}}